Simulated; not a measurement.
{"formula": "SrPt2Al4", "space_group": "Pnma", "property": "relaxed structure and formation energy", "method": {"name": "r²SCAN", "program": "dft", "known_error": "On alloys and other crystals with few anions or none in our tests, it missed measured formation enthalpies by 0.05 eV per atom and volumes by 1.5% on average. Its competing phases and elements may have used any of our builds. Put on one zero, their energies agreed within 0.13 meV per atom in nine of ten, but about one magnetic run in fifty ended in another state."}, "notes": ["DFT took every step of the relaxation. No distortion of lower symmetry was looked for, except any that an order of spins or orbitals brings, so the crystal may be unstable against one.", "The values with spin–orbit coupling rest on a further run, with no atom moved. All the others leave it out.", "The hull is built from a list of measured and predicted phases of these elements, in the same method. Most of those were relaxed by a learned potential and then loosely by DFT, which in a few left the potential's cell as it was.", "In our tests the cohesive energies of 22 transition metals missed by 0.4 eV per atom on average, and a compound carries its elements' errors in proportion.", "The states at the Fermi level are averaged over about 0.1 eV.", "A label such as Pt1 counts that element's sites, in the structure's order.", "The formation energy is relative to fcc Sr (ferromagnetic in r²SCAN, unlike the real metal; the moments lower that metal by about 8 meV per Sr atom), fcc Pt and fcc Al.", "Our list of phases has no other structure of this formula, so none was compared."], "caution": "Some of these results are doubtful; see the notes after them.", "values": {"formation_energy_eV_per_atom": -0.843, "energy_above_hull_meV_per_atom": 106, "cohesive_energy_eV_per_atom": 4.78, "band_gap_eV": 0.0, "states_at_fermi_level_per_eV_per_atom": 0.34, "unenhanced_sommerfeld_coefficient_mJ_per_K2_per_mol_of_atoms": 0.79, "density_g_per_cm3": 7.62, "volume_Å3_per_atom": 18.25, "magnetic_order": "none", "formation_energy_with_spin_orbit_eV_per_atom": -0.834, "band_gap_with_spin_orbit_eV": 0.0, "states_at_fermi_level_with_spin_orbit_per_eV_per_atom": 0.35, "dimensions_of_bonding": 3, "is_polar": false, "nearest_neighbours_Å": {"Pt–Al": 2.53, "Sr–Al": 3.09}, "neighbours": {"Sr": "11 Al at 3.09 to 3.75 Å and 7 Pt at 3.25 to 3.72 Å", "Pt1": "7 Al at 2.53 to 2.65 Å and 3 Sr (2 at 3.34 and 1 at 3.54 Å)", "Pt2": "7 Al at 2.54 to 2.84 Å and 3 Sr (2 at 3.25 and 1 at 3.54 Å)", "Al1": "4 Pt (1 at 2.53, 1 at 2.54 and 2 at 2.76 Å), 9 Al at 2.83 to 3.47 Å and 2 Sr at 3.39 and 3.75 Å", "Al2": "3 Pt (1 at 2.56 and 2 at 2.57 Å), 4 Al (1 at 2.67, 1 at 2.90 and 2 at 3.08 Å) and 3 Sr (2 at 3.09 and 1 at 3.21 Å)", "Al3": "4 Pt (2 at 2.61, 1 at 2.65 and 1 at 2.66 Å), 5 Al (1 at 2.67, 2 at 3.08 and 2 at 3.14 Å) and 3 Sr (2 at 3.15 and 1 at 3.30 Å)", "Al4": "3 Pt (2 at 2.56 and 1 at 2.84 Å), 6 Al (2 at 2.83 to 2.90 and 4 at 3.25 to 3.34 Å) and 3 Sr (2 at 3.10 and 1 at 3.16 Å)"}, "lowest_mixture_of_other_formulas": [{"formula": "SrPt3Al5", "space_group": "Pnma", "share_of_atoms": 0.514, "formation_energy_eV_per_atom": -1.017, "structure_is_by_analogy": true}, {"formula": "Sr2Pt3Al8", "space_group": "P4_2/nmc", "share_of_atoms": 0.371, "formation_energy_eV_per_atom": -0.875, "structure_is_from": "OQMD"}, {"formula": "SrPtAl2", "space_group": "Cmcm", "share_of_atoms": 0.114, "formation_energy_eV_per_atom": -0.888, "structure_is_by_analogy": true}], "energy_above_that_mixture_meV_per_atom": 106, "lower_form_from_a_second_start": {"space_group": "Pnma", "cell": {"a": 17.267, "b": 4.212, "c": 7.37}, "sites": [["Sr", "4c", 0.1116, 0.25, 0.017], ["Pt", "4c", 0.2367, 0.25, 0.5409], ["Pt", "4c", 0.4621, 0.25, 0.8359], ["Al", "4c", 0.0965, 0.25, 0.4921], ["Al", "4c", 0.2947, 0.25, 0.2274], ["Al", "4c", 0.3088, 0.25, 0.8457], ["Al", "4c", 0.4568, 0.25, 0.1985]]}}, "structure": {"cell": {"a": 17.386, "b": 4.358, "c": 6.743}, "sites": [["Sr", "4c", 0.1387, 0.25, 0.0165], ["Pt", "4c", 0.2157, 0.25, 0.5307], ["Pt", "4c", 0.4644, 0.25, 0.7543], ["Al", "4c", 0.0709, 0.25, 0.4881], ["Al", "4c", 0.3045, 0.25, 0.2271], ["Al", "4c", 0.3142, 0.25, 0.8314], ["Al", "4c", 0.4663, 0.25, 0.3333]], "relaxed_in": "r²SCAN", "before_relaxation": {"source": "a calculated one from the Alexandria database", "space_group": "Pnma", "cell": {"a": 17.544, "b": 4.383, "c": 6.725}, "sites": [["Sr", "4c", 0.1384, 0.25, 0.0149], ["Pt", "4c", 0.2166, 0.25, 0.5263], ["Pt", "4c", 0.4635, 0.25, 0.7553], ["Al", "4c", 0.0723, 0.25, 0.4917], ["Al", "4c", 0.3066, 0.25, 0.2238], ["Al", "4c", 0.314, 0.25, 0.8262], ["Al", "4c", 0.4653, 0.25, 0.3291]]}}, "notes_on_the_results": {"notes": ["Started from a learned potential's guess instead, DFT relaxes the crystal into another form, with space group Pnma and 19.15 Å³ per atom, which is 87 meV per atom lower, and which the energy above the hull doesn't count.", "Neighbours in that form: Sr has 5 Pt (2 at 3.37, 2 at 3.40 and 1 at 3.66 Å) and 10 Al at 3.37 to 3.63 Å. Pt1 has 7 Al at 2.45 to 2.67 Å and 2 Sr at 3.37 Å. Pt2 has 7 Al at 2.54 to 2.67 Å, 3 Sr (2 at 3.40 and 1 at 3.66 Å) and 2 Pt at 3.46 Å. Al1 has 4 Pt (1 at 2.45, 2 at 2.61 and 1 at 2.64 Å), 5 Al (2 at 2.76, 1 at 2.79 and 2 at 2.88 Å) and 1 Sr at 3.51 Å [2 more Al at 3.31 Å]. Al2 has 3 Pt (1 at 2.52 and 2 at 2.57 Å), 4 Al (1 at 2.81, 1 at 2.82 and 2 at 2.90 Å) and 3 Sr (2 at 3.41 and 1 at 3.52 Å) [2 more Al at 3.31 Å]. Al3 has 4 Pt (1 at 2.57, 1 at 2.65 and 2 at 2.67 Å), 5 Al (1 at 2.82, 2 at 2.88 and 2 at 2.90 Å) and 3 Sr (2 at 3.49 and 1 at 3.63 Å). Al4 has 3 Pt (2 at 2.54 and 1 at 2.67 Å), 4 Al (2 at 2.76, 1 at 2.79 and 1 at 2.81 Å) and 3 Sr (2 at 3.37 and 1 at 3.40 Å).", "The other values and the later notes are of the crystal, and not of that form.", "No moments survive from a start with parallel spins."]}, "run_times": {"relaxation_and_ground_state": ["The learned potential PET-MAD, first guess at the structure, which DFT may not use (28 atoms): 16 s on 4 vCPUs (AMD EPYC).", "r²SCAN single point, 4 runs (28 atoms): from 34 s (56 k-points, light settings) to 66 s (16 k-points, spin-polarised) on 4 vCPUs (Intel Xeon), summing to 3.2 min.", "r²SCAN single point, 4 runs (28 atoms): from 23 s to 50 s (both of those: 160 k-points) on 16 vCPUs (Intel Xeon), summing to 2.2 min.", "r²SCAN relaxation, 4 runs (28 atoms): from 13 s (80 k-points, 6 steps) to 31 s (84 k-points, 5 steps) on 16 vCPUs, summing to 83 s.", "r²SCAN single point with band energies (28 atoms, 100 k-points, bands at 118 k-points): 56 s on 16 vCPUs (Intel Xeon).", "r²SCAN single point with density of states (28 atoms, 64 k-points, 512-point k-mesh for the density of states): 41 s on 16 vCPUs (Intel Xeon).", "r²SCAN+SOC single point with density of states (28 atoms, 64 k-points, 512-point k-mesh for the density of states): 2.5 min on 16 vCPUs (Intel Xeon).", "Together these used 2.3 vCPU-hours."]}}